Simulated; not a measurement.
{"formula": "Rb3In3RhO8", "space_group": "R-3m", "property": "band gap", "method": {"name": "HSE06, without phonons or spin–orbit coupling", "program": "dft", "known_error": "In our one test on a magnet of a 4d or 5d metal HSE06's gap was about 2 eV wider than the measured one, and in 44 magnetic insulators of 3d metals it missed by 0.7 eV on average."}, "notes": ["The least direct gap is taken within one spin.", "HSE06 with spin–orbit coupling isn't set up here for magnets.", "Spin–orbit coupling, which is left out, may change this gap.", "An atomic sphere holds only a third to three quarters of a 4d or 5d ion's spin.", "Coordinates of k are in the reciprocal axes of the conventional cell.", "The remaining notes are on the crystal's structure and ground state.", "r²SCAN can choose the wrong magnetic order, or give one to a crystal that really has none."], "caution": "Some of these results are doubtful; see the notes after them.", "structure": {"cell": {"a": 6.529, "c": 19.372}, "sites": [["Rb", "9d", 0.5, 0, 0.5], ["In", "9e", 0.5, 0, 0], ["Rh", "3a", 0, 0, 0], ["O", "6c", 0, 0, 0.2765], ["O", "18h", 0.155, 0.845, 0.0543]], "relaxed_in": "r²SCAN", "starting_structure": "a calculated one from the Alexandria database"}, "values": {"band_gap_eV": 1.47, "gap_type": "indirect", "valence_top_at": "zone-boundary point k = (0, 0, 1.5)", "conduction_bottom_at": "Γ", "least_direct_gap_eV": 1.57, "least_direct_gap_at": "Γ", "band_gap_with_spin_orbit_eV": null, "sizes_of_the_largest_moments_within_atomic_spheres_μB": {"Rh": 0.64}}, "ground_state": {"method": "r²SCAN", "program": "dft", "energy_above_hull_meV_per_atom": 16, "band_gap_eV": 0.15, "magnetic_order": "ferromagnetic", "kind_of_order_is_decided_in_this_method": false}, "notes_on_the_results": {"notes": ["Both edges belong to the minority spin.", "HSE06 can hold up moments and open a false gap in a compound of a 4d or 5d metal that is really a metal, as many ruthenates and molybdates are.", "The remaining notes are on the crystal's structure and ground state.", "The magnetic order is undecided, since the lowest states are too close to rank with confidence.", "The gap depends on the order: in r²SCAN and on the same k-points, another state, with opposed spins and no net moment, has a gap that is 0.11 eV wider.", "The ground state leaves out spin–orbit coupling, which is strong on Rh, and can change or remove the moments, and with them the order and any gap."]}, "run_times": {"this_property": ["HSE06 single point with band energies, 2 runs (15 atoms, 50 k-points, spin-polarised): 55 s (bands at 3 k-points) and 71 s (bands at 2 k-points) on 16 vCPUs (Intel Xeon)."]}}